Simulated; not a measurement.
{"formula": "NaAlTeS", "space_group": "Cc", "property": "band gap", "method": {"name": "HSE06, without phonons or spin–orbit coupling, but for the values that name the coupling", "program": "dft", "known_error": "In our tests on 150 semiconductors to which it gave 1 to 4 eV, HSE06 missed the measured gap by 0.3 eV on average, and was up to about 1 eV too narrow in ionic ones."}, "notes": ["The change that spin–orbit coupling makes to the gap is from HSE06 made self-consistent with it.", "In our tests on 16 gaps under 4 eV, HSE06 with the coupling was 0.2 eV narrower than measured on average, and it can be 1 eV narrower in an ionic crystal.", "Coordinates of k are in the reciprocal axes of the conventional cell."], "values": {"band_gap_eV": 3.66, "gap_type": "indirect", "valence_top_at": "zone-boundary point k = (0, 1, 0)", "conduction_bottom_at": "Γ", "least_direct_gap_eV": 3.76, "least_direct_gap_at": "Γ", "band_gap_with_spin_orbit_eV": 3.57, "least_direct_gap_with_spin_orbit_eV": 3.66}, "structure": {"cell": {"a": 9.289, "b": 9.809, "c": 6.311, "beta": 131.45}, "sites": [["Na", "4a", 0, 0.1434, 0], ["Al", "4a", 0.0272, 0.3913, 0.4533], ["Te", "4a", 0.1652, 0.152, 0.6925], ["S", "4a", 0.1122, 0.4122, 0.1933]], "relaxed_in": "r²SCAN+rVV10", "starting_structure": "a calculated one from the Open Quantum Materials Database"}, "ground_state": {"method": "r²SCAN+rVV10", "program": "dft", "energy_above_hull_meV_per_atom": 14, "band_gap_eV": 3.34, "band_gap_with_spin_orbit_eV": 3.26, "magnetic_order": "none"}, "run_times": {"this_property": ["HSE06 single point with band energies, 2 runs (8 atoms, 3×3×3 k-mesh): 7 s (bands at 2 k-points) and 25 s (bands at 9 k-points) on 16 vCPUs.", "HSE06+SOC single point with band energies (8 atoms, 3×3×3 k-mesh, bands at 2 k-points): 40 s on 16 vCPUs (AMD EPYC).", "Together these used 19 vCPU-minutes."]}}